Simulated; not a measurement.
{"formula": "SrLaAu", "space_group": "Cmcm", "property": "Bader charges", "method": {"name": "r²SCAN, with Bader's analysis of the density", "program": "our DFT code", "known_error": "In our tests on over 100 crystals, our DFT code's and VASP's mean charges of an element differed by 0.01 e in the median, and by about 0.3 e at most, in perchlorates, where our DFT code's match a calculation with all the electrons."}, "notes": ["A Bader charge is not an oxidation state: in a salt it's usually smaller, and in an alloy it also counts how the atoms share the space.", "Our own script averages the atoms' charges, and gives any maximum of the density on a bond between two like atoms of a non-metal or metalloid to those atoms.", "Electrons between the atoms, as in an electride, count as an atom's unless the density has a maximum there.", "The values leave out spin–orbit coupling."], "structure": {"cell": {"a": 3.811, "b": 17.849, "c": 5.633}, "sites": [["Sr", "4c", 0, 0.0696, 0.25], ["La", "4c", 0, 0.7799, 0.25], ["Au", "4c", 0, 0.4151, 0.25]], "relaxed_in": "r²SCAN", "starting_structure": "a calculated one from the Alexandria database"}, "values": {"mean_charges_e": {"Sr": 1.3, "La": 0.36, "Au": -1.66}, "mean_basin_volumes_Å3": {"Sr": 21.6, "La": 35.0, "Au": 39.2}}, "ground_state": {"method": "r²SCAN", "program": "our DFT code", "energy_above_hull_meV_per_atom": 96, "magnetic_order": "none"}, "run_times": {"this_property": ["Our DFT code, r²SCAN single point with Bader charges (6 atoms, 450 k-points): 29 s on 4 vCPUs (Intel Xeon)."]}}